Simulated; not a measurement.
{"film": "PtSi", "face": "PtSi(011)", "precursor": "Pt(CH3)2(cod)", "co_reactants": ["Si2Cl6", "H2"], "abbreviations": {"cod": "1,5-cyclooctadiene, C8H12"}, "about": "A calculated cycle of thermal atomic layer deposition (ALD), in growth on one face of the film itself, so it says nothing of nucleation on another material. Its values are calculated, and use a measurement only where they say so. The precursor and the process may never have been tried, and volatility wasn't calculated. * marks an adsorbed species, (g) a gas and (s) a solid. Formulas show which atoms are joined, and no multiple bonds.", "caveat": "In rev-vdW-DF2's tests of this slab with Cl, CO and an adatom, a finer k-mesh than the energies' moved an energy of adsorption by up to 0.02 eV (1.4%), and more held layers by 0.11 eV (9.7%), where the percentages are of those energies' mean size.", "series": ["Thermal ALD on PtSi(011) with Si2Cl6 and then H2, in which the metal's precursor changes", "Thermal ALD on PtSi(011) from Pt(CH3)2(cod), in which the co-reactant changes", "Thermal ALD from Pt(CH3)2(cod) and Si2Cl6 and then H2, in which the film or its face changes"], "conditions": "Pt(CH3)2(cod) at 10 Pa for 2 s, then Si2Cl6 at 100 Pa for 10 s, then H2 at 100 Pa for 10 s, each followed by 5 s in vacuum.", "method": {"slab": "The slab was cut from the crystal at rev-vdW-DF2's lattice (a = 5.657, b = 3.626, c = 5.967 Å), and is 8.2 Å thick, with its lowest 50% of atoms held and Si outermost. In rev-vdW-DF2 it had the lowest surface energy of 37 endings of 9 low-index faces that aren't polar, each in its smallest cell, at chemical potentials midway between those of the film's equilibria with its two neighbouring solids.", "dft": "Plane-wave PAW DFT in our DFT code. Each adsorbed fragment and each step was calculated alone on a slab about 11 to 14 Å wide. Learned potentials proposed poses and paths, and rev-vdW-DF2 gave the structures and the adsorbates' harmonic vibrations. r²SCAN+rVV10, optB88-vdW and RPBE are single points on those. optB88-vdW is close kin to rev-vdW-DF2, so their agreement shows little. RPBE has no dispersion, and can leave a molecule unbound on those structures, which acts as a false barrier to its landing, so its kinetics means little for bulky precursors.", "network": "The steps were listed by rule: the loss of each ligand, the scissions of small fragments, chosen transfers of H and of ligands, and the ways to volatile products. A step outside that list may be faster. A metal complex or silane that any of our cycles doses is taken only in the pose in which it lands, even where a step makes it on the face. Some have a form that is lower by 0.2 to about 2 eV, so such a step can be far too slow. A larger ligand breaks down only by the one or two routes that a rough search with the learned potential PET-MAD found easiest, and takes H in one order. That choice matters: for one Ru precursor, adding other cycles' carbon fragments cut the growth 7 to 600 times, and the precursor's own deposition thousands of times.", "rates": "Harmonic transition-state theory, on the adsorbates' own modes less a saddle's lowest, with those under 50 cm⁻¹ raised to that, and ideal gases with their full entropy. There's no tunnelling, and equivalent paths count once. Diffusion and a molecule's landing in its adsorbed state are assumed to have no barrier. An atom joins or leaves a solid, with no barrier, as a bare adatom. On a flat face a lone one usually lies well above the solid, so the last ligand may leave more easily at a real step or island. A metal atom can also do so with one of the face's O, as at a kink, and in a further run with one halogen. Either can give etching, which may or may not be real. Where DFT's layers of a compound film's own elements, or of Al or Zn, gather into islands, atoms also pass straight between those and the solids, which can speed etching as well as growth, though a step's values are a lone adatom's. Other atoms first have to leave theirs.", "simulation": "Our own mean-field rate equations, with 15 sites a nm² and nothing fitted to measurements, ran from the clean face for up to 100 cycles. Residues can go on building up for thousands, so even a growth that isn't marked as still changing may later fall, or stop. By-products never return, one with a metal, Si or B but no C or H leaves no faster than its vapour pressure in that functional allows (where it isn't also a reactant, and the calculated solids and 100 Pa of O2 can make it up; RPBE's is often many powers of ten above the others', and can give false etching), and the face keeps its structure. In a cycle, residues stay on top and block the face, and a solid that their chemical potentials favour is only noted. The precursor was also run by itself, on the steps that all its cycles on this face share, and once more with its metal's carbides, nitrides, oxides and phosphides free to grow and one atomic layer of the film within reach. Any carbon of its own can also become graphite, with no barrier, in a third such run, and in no other. In those three its own O, and its N except on a nitride, are crowded as its other fragments are. No other solid has a surface of its own, so the model can miss the growth of an oxide that ends a real window. The cycles ended sooner only where they repeated exactly, or were very slow to integrate. Any others are marked as still changing if their deposit varied by over 5% plus 0.005 atoms a nm² in the last 30, unless they swing. A swing's mean can depend on the time steps. The metal and each calculated compound of the film's two elements can grow, with no barrier to nucleation or to mixing, though a bare metal atom reaches a compound only through its pure solid, and one atomic layer of the earlier film can react in each cycle, or in the whole of a reactant's run by itself. Many windows rest on that depth. Pt2Si3 is left out, as it's unstable to PtSi and Si at 300 °C in all four functionals. Si or B that nothing takes up stays adsorbed, so its dose limits itself by assumption. Bare foreign adatoms that are under 1e-20 a site name no solid, unless the face also holds islands of them, or bare carbon chains. A gas whose solids weren't calculated is assumed to have another halide's vapour pressure: PtCl2 takes PtI2's. In rev-vdW-DF2 at 300 °C, 37 pairs of one metal's like chlorides, bromides and iodides, of which at least one was under 100 Pa, differed by a mean 0.8 powers of ten (6% of the free energy of vaporisation), and Mo's and Rh's fluorides by up to 4.", "crowding": "A fragment's binding weakens as in DFT's layers of it, or of one with the same two or more atoms other than H, and steeply beyond the densest, which a small cell can make too sharp for a large ligand. Any other, and NH3, is raised by the layer's spreading pressure times its van der Waals footprint, and if it's volatile by at most its binding. Any attraction in DFT's layers is left out, unless single atoms gather into islands. A gas with a calculated vapour pressure counts as volatile above 1e-4 Pa, a sharp switch that can itself start or stop the growth. Only this cycle's own layers lend their curves, so another cycle on this face may crowd the same fragment differently. A molecule that may lie on top of the layer takes almost no room, so one that evaporates slowly can pile up past a layer. A metal complex's saddle is raised as its reactants are, and any other by the mean of its two sides. There are no hydrogen bonds between unlike species, so NH3 and H2O are hindered too much. In 5678 of our rev-vdW-DF2 calculations of a fragment or a saddle in a layer of another, made after this rule was chosen, the mean rise was 0.52 eV, and 0.80 eV by this rule, whose mean error was 0.50 eV (77% of the rises' mean size). 40% of those layers were of O, CO, Cl or F, and 75% on pure metals. A full layer can jam, since a step's products need their whole size in it, which can give a false lack of growth. Growth can be very sensitive to those sizes: making one residue 7% smaller cut one cycle's a hundredfold, and giving fragments that differ only in H their own sizes, in place of one, moved some onsets by over 200 K, in several functionals alike. The model also assumes that H crowds only H, that bare metal atoms crowd only each other, that a co-reactant's own O, N, halogen, Si, B, Al or Zn species crowd only each other (but for O beside a halide or oxide precursor), and that all the rest crowd each other. In DFT's layers those groups do crowd each other. The assumption stands in for a real layer's defects and for reactions on top of it, so the groups' amounts can add up to more than a real face holds. One further run has a single group. Where a layer was calculated in two cells, and its lone fragment binds more strongly in the wider one than in the narrower, that gain is left out, as is any smaller repulsion."}, "checks_against_measurements": ["This model missed our pass mark against published processes (70% of each outcome right, and temperatures within 50 K, better than guessing their median and 75% in order). So did an earlier version, whose cases guided its changes. It ran at its own doses, on flat faces, and is fitted to no case, but wasn't built blind to any. Growth counted, self-limited or not, at any temperature that the paper tried, unless one foreign solid stayed favoured. The figures are rev-vdW-DF2's. Its new cases are too few for a pass. Of 6 processes that grew the metal, it grew it in 3, but all of those are just old cases with one more dose. In 6 that grew an oxide or a nitride, it grew no metal, but nothing else either. For 7 precursors, its temperatures of decomposition were a mean 219 K from the published ones (42% of the absolute temperature; +162 K with its sign), or 120 K (23%; +40 K) if their carbon can become graphite, against 85 K for guessing their median. Many of the published ones are only upper bounds, and one is disputed. On the old cases, which are no test of the changes, it grew the metal in 19 of the 24 that did (RPBE in 4, and rev-vdW-DF2 in 2 if every adsorbate crowds every other), and wrongly in 3 of the 11 that didn't. It was off by 78 K (16%; +58 K) in 18 lowest reported temperatures of growth, against 47 K for guessing, and by 267 K (50%; +255 K) in 8 of decomposition, or 126 K (24%; +37 K) with graphite, against 86 K. Temperatures outside 50 to 650 °C count as those ends, and without graphite 9 of the 15 precursors didn't decompose below 650 °C. Most of the processes that grew the metal burn the ligands of Ru, Rh or Ir, and none confirms the model's growth from a chloride, or of a silicide or an aluminide.", "Against the tabulated enthalpies of 26 whole reactions of 12 precursors (halides, carbonyls and RuO₄), for each molecule of precursor, the mean absolute error was 1.57 eV (47% of the mean size) in rev-vdW-DF2, 1.59 (47%) in r²SCAN+rVV10, 1.94 (57%) in optB88-vdW and 1.76 (52%) in RPBE. Every one was too far uphill in every method, so the methods' spread doesn't show this error. VASP repeated three of them in all but RPBE, and was a further 0.05 to 0.36 eV uphill (2% to 13% of the error). In rev-vdW-DF2, 93 differences between them of over 0.3 eV (5.1 on average) were 15% off, and 95% had the right sign. So rev-vdW-DF2 missed our pass mark (0.5 eV and 15%). For 3 that burn two precursors' ligands, the mean absolute error was 5.53 eV (8.9% of the mean size) in rev-vdW-DF2, 4.46 (7.1%) in r²SCAN+rVV10, 5.67 (9.1%) in optB88-vdW and 4.88 (7.8%) in RPBE. So rev-vdW-DF2 missed our pass mark (the same).", "Against 15 barriers of small molecules on Ru, Rh, Ir and NiAl, derived from measurements (three are those of functionals that match molecular beams, one of them RPBE), the mean absolute error was 0.41 eV (46% of the mean size) in rev-vdW-DF2, 0.50 (55%) in r²SCAN+rVV10, 0.35 (39%) in optB88-vdW and 0.16 (18%) in RPBE. On average rev-vdW-DF2 put the 7 from the gas 0.56 eV (77%) too low, the 5 splittings on the surface 0.29 eV (31%) too low and the 3 recombinations 0.28 eV (22%) too high. In rev-vdW-DF2, 29 differences between them of over 0.2 eV (0.87 on average) were 58% off, and 86% had the right sign. So rev-vdW-DF2 missed our pass mark (0.2 eV and 25%, with differences under 50% off and 85% right in sign). RPBE met it. Trends between faces are barely tested. No measured case had a halogen, a precursor or a large ligand, or was on Mo or a silicide.", "Against 9 binding energies of H, O and small molecules on Ru, Rh and Ir, derived from measurements, the mean absolute error was 0.33 eV (29% of the mean size) in rev-vdW-DF2, 0.49 (43%) in r²SCAN+rVV10, 0.33 (29%) in optB88-vdW and 0.29 (25%) in RPBE. In rev-vdW-DF2, all of them were too strong. RPBE's error is mostly that of NH₃ and two alkanes, which it binds too weakly or not at all. In rev-vdW-DF2, 7 differences between them of over 0.2 eV (0.61 on average) were 25% off, and 100% had the right sign. So rev-vdW-DF2 missed our pass mark (0.2 eV and 25%, with differences under 50% off and 85% right in sign). Trends between faces are barely tested. No measured case had a halogen, a precursor or a large ligand, or was on Mo or a compound."], "this_network": {"fragments": 80, "steps": {"with a saddle": 106, "with no saddle on their lowest proposed path": 3, "with an estimated top": 1, "dropped, since a fragment of theirs falls apart by itself": 1}, "layers": 13}, "how_steps_are_given": "Each functional's list is the reaction energy and the barrier (electronic, in eV), and log10 of the rate constant per second at 200, 300 and 400 °C. All are for the bare face, and count from reactants that lie apart, so crowding changes them. A rate is the constant times each reactant's coverage, and a landing's is for one site at its dose's pressure. The bonds and the prefactor are rev-vdW-DF2's, and the prefactor goes with the electronic barrier at 300 °C. The lists of fastest steps rank only scissions, chosen transfers and desorption, and not additions or most other reverse steps, which may be faster.", "cycle": {"simulation": "rev-vdW-DF2's at 500 °C", "outcome": "self-limited growth, with solid SiC favoured", "its last cycle's balance for each Pt atom, to two figures, without traces but with side reactions, which an endless supply of gas can make huge": "Pt(CH3)2(cod)(g) + 0.78 Si2Cl6(g) → 0.0069 Pt6Si5(s) + 0.96 PtSi(s) + 1.5 CH2CHCCH(g) + 0.56 SiCl2(g) + 0.36 C2H4(g) + 0.96 C2H2(g) + 0.51 H2(g) + 1.4 CH3(g) + 3.5 HCl(g)", "route": "One closed route along that cycle's net flows, for one unit of PtSi. Others run beside it, so its net reaction needn't be the balance. On balance this route takes up no H2.", "net": {"reaction": "Pt(CH3)2(cod)(g) + 1/2 Si2Cl6(g) → PtSi(s) + CH2CHCCH(g) + 1/2 C2H4(g) + 3/2 C2H2(g) + 2 CH3(g) + 3 HCl(g)", "electronic energy, and free energy at 200, 300 and 400 °C with each gas at 1 bar, in eV": {"rev-vdW-DF2": [10.71, 4.74, 3.67, 2.6], "r²SCAN+rVV10": [10.87, 4.9, 3.84, 2.77], "optB88-vdW": [10.65, 4.69, 3.62, 2.55], "RPBE": [9.35, 3.38, 2.31, 1.25]}, "agreement": "The functionals agree on the sign at 300 °C, where they differ by up to 1.53 eV, or 46% of its mean size.", "by_other_methods": {"about": "Enthalpy at 298 K, partly from measurement. The gases and the solid's free atoms are in each method, in Gaussians, with rev-vdW-DF2's vibrations. The atoms condense by their elements' measured enthalpies of sublimation (CRC Handbook, 2000), and a compound forms from its elements in rev-vdW-DF2. It has no spin–orbit coupling, whose lowering of a heavy atom would put deposition further downhill. No rate or simulation uses it. Against the tabulated enthalpies of 12 reductions of gaseous halides and oxides by H₂, the mean absolute error was 0.46 eV (20% of the mean size) in ωB97M-V, 0.55 (23%) in ωB97M(2) and 0.35 (15%) in CCSD(T). So ωB97M-V missed our pass mark (0.5 eV and 15%). On the 26 reactions by which the slabs' methods were checked, the mean absolute error was 0.72 eV (21% of the mean size) in ωB97M-V, 0.85 (25%) in ωB97M(2) and 0.32 (9.4%) in CCSD(T). On the 3 that burn ligands, the mean absolute error was 1.68 eV (2.7% of the mean size) in ωB97M-V, 1.68 (2.7%) in ωB97M(2) and 0.32 (2.1%) in CCSD(T) (on the 1 that gave a value). No scored case had Rh or Ir.", "enthalpy_at_25_°C_eV": {"CCSD(T)": 9.22, "ωB97M-V": 9.32, "ωB97M(2)": 9.72}}}, "doses": [{"dose": "Pt(CH3)2(cod)", "sum": "Pt(CH3)2(cod)(g) + Si* → PtSi(s) + CH2CCHCHCHCHCC* + 3 H2(g) + 2 CH3(g)", "steps": [{"step": "Pt(CH3)2(cod)(g) → Pt(CH3)2(cod)*", "rev-vdW-DF2": [-2.03, 0.0, 3.6, 3.6, 3.6], "r²SCAN+rVV10": [-2.5, 0.0, 3.6, 3.6, 3.6], "optB88-vdW": [-2.13, 0.0, 3.6, 3.6, 3.6], "RPBE": [-0.22, 0.0, -0.1, -0.3, -0.5]}, {"step": "Pt(CH3)2(cod)* → Pt(CH3)(cod)* + CH3*, with no saddle by assumption", "note": "Many starts of Pt(CH3)2(cod)* fell apart as they relaxed on the learned potential PET-MAD, so the simulation lets it split and rejoin with no saddle, beside any path that has one. DFT didn't test that.", "reaction_energy_eV": {"rev-vdW-DF2": -1.43, "r²SCAN+rVV10": -1.63, "optB88-vdW": -1.37, "RPBE": -1.61}}, {"step": "Pt(CH3)(cod)* → Pt(cod)* + CH3*", "rev-vdW-DF2": [-1.39, 0.36, 8.8, 9.4, 9.8], "r²SCAN+rVV10": [-1.54, 0.34, 8.9, 9.5, 9.9], "optB88-vdW": [-1.31, 0.41, 8.2, 9.0, 9.5], "RPBE": [-1.76, 0.41, 8.2, 8.9, 9.4], "bonds_at_the_saddle": "Pt–C 2.40 Å", "log10_prefactor": 12.5}, {"step": "Pt(cod)* → Pt(cyclo[CH2CH2CHCHCH2CHCHCH])* + H*", "rev-vdW-DF2": [-0.63, 1.13, 2.1, 3.9, 5.1], "r²SCAN+rVV10": [-0.8, 1.22, 1.1, 3.0, 4.4], "optB88-vdW": [-0.61, 1.12, 2.2, 3.9, 5.2], "RPBE": [-0.06, 1.61, -3.0, -0.3, 1.6], "bonds_at_the_saddle": "C–H 1.59 Å", "log10_prefactor": 13.8}, {"step": "Pt(cyclo[CH2CH2CHCHCH2CHCHCH])* → Pt* + cyclo[CH2CH2CHCHCH2CHCHCH]*", "note": "Its lowest proposed path only rose, with no saddle, so the barrier is a lower bound for that path.", "rev-vdW-DF2": [0.73, 1.35, 0.6, 2.9, 4.6], "r²SCAN+rVV10": [0.76, 1.38, 0.2, 2.6, 4.3], "optB88-vdW": [0.65, 1.27, 1.4, 3.6, 5.1], "RPBE": [0.81, 1.11, 3.1, 5.0, 6.3], "log10_prefactor": 14.7}, {"step": "cyclo[CH2CH2CHCHCH2CHCHCH]* → cyclo[CH2CHCHCHCH2CHCHCH]* + H*", "rev-vdW-DF2": [-0.27, 0.88, 6.3, 7.7, 8.7], "r²SCAN+rVV10": [-0.4, 0.92, 5.9, 7.4, 8.4], "optB88-vdW": [-0.31, 0.89, 6.2, 7.6, 8.6], "RPBE": [-0.41, 0.8, 7.2, 8.5, 9.4], "bonds_at_the_saddle": "C–H 1.44 Å", "log10_prefactor": 15.5}, {"step": "cyclo[CH2CHCHCHCH2CHCHCH]* → cyclo[CH2CHCHCHCHCHCHCH]* + H*", "rev-vdW-DF2": [0.1, 0.84, 5.3, 6.6, 7.5], "r²SCAN+rVV10": [0.05, 0.85, 5.2, 6.5, 7.4], "optB88-vdW": [0.13, 0.85, 5.2, 6.5, 7.4], "RPBE": [0.16, 0.74, 6.3, 7.4, 8.2], "bonds_at_the_saddle": "C–H 1.49 Å", "log10_prefactor": 14.0}, {"step": "cyclo[CH2CHCHCHCHCHCHCH]* → cyclo[CCH2CHCHCHCHCHCH]* + H*", "rev-vdW-DF2": [-0.25, 1.1, 3.6, 5.4, 6.7], "r²SCAN+rVV10": [-0.38, 1.17, 2.9, 4.8, 6.2], "optB88-vdW": [-0.32, 1.11, 3.5, 5.3, 6.6], "RPBE": [-0.68, 0.7, 7.9, 8.9, 9.7], "bonds_at_the_saddle": "C–H 1.50 Å", "log10_prefactor": 15.1}, {"step": "cyclo[CCH2CHCHCHCHCHCH]* → cyclo[CCH2CCHCHCHCHCH]* + H*", "rev-vdW-DF2": [0.36, 1.55, -1.9, 0.7, 2.6], "r²SCAN+rVV10": [0.29, 1.66, -3.1, -0.3, 1.7], "optB88-vdW": [0.35, 1.61, -2.6, 0.2, 2.1], "RPBE": [0.27, 1.51, -1.5, 1.0, 2.8], "bonds_at_the_saddle": "C–H 1.76 Å", "log10_prefactor": 14.3}, {"step": "cyclo[CCH2CCHCHCHCHCH]* → cyclo[CCCH2CCHCHCHCH]* + H*", "rev-vdW-DF2": [0.42, 1.26, 1.2, 3.3, 4.7], "r²SCAN+rVV10": [0.32, 1.27, 1.0, 3.1, 4.6], "optB88-vdW": [0.46, 1.28, 1.0, 3.1, 4.6], "RPBE": [0.84, 1.5, -1.4, 1.1, 2.9], "bonds_at_the_saddle": "C–H 1.70 Å", "log10_prefactor": 14.3}, {"step": "cyclo[CCCH2CCHCHCHCH]* → CH2CCHCHCHCHCC*", "rev-vdW-DF2": [-0.33, 0.55, 8.6, 9.6, 10.3], "r²SCAN+rVV10": [-0.47, 0.56, 8.5, 9.5, 10.3], "optB88-vdW": [-0.41, 0.45, 9.6, 10.5, 11.1], "RPBE": [-0.84, 0.04, 13.0, 13.1, 13.1], "bonds_at_the_saddle": "C–C 2.19 Å", "log10_prefactor": 14.4}, {"step": "CH3* → CH3(g)", "times": "2", "rev-vdW-DF2": [3.03, 3.03, -14.7, -9.3, -5.6], "r²SCAN+rVV10": [3.08, 3.08, -15.2, -9.8, -6.0], "optB88-vdW": [2.99, 2.99, -14.3, -9.0, -5.3], "RPBE": [2.65, 2.65, -10.7, -6.0, -2.8], "log10_prefactor": 17.3}, {"step": "2 H* → H2*", "times": "3", "rev-vdW-DF2": [1.23, 1.66, -3.5, -0.6, 1.4], "r²SCAN+rVV10": [1.59, 1.9, -6.1, -2.7, -0.3], "optB88-vdW": [1.2, 1.7, -4.0, -1.0, 1.1], "RPBE": [1.2, 1.7, -3.9, -0.9, 1.2], "bonds_at_the_saddle": "H–H 0.98 Å", "log10_prefactor": 14.0}, {"step": "H2* → H2(g)", "times": "3", "rev-vdW-DF2": [0.05, 0.05, 11.8, 11.7, 11.6], "r²SCAN+rVV10": [0.05, 0.05, 11.8, 11.8, 11.7], "optB88-vdW": [0.07, 0.07, 11.6, 11.5, 11.5], "RPBE": [-0.01, 0.0, 12.4, 12.3, 12.1], "log10_prefactor": 12.2}, {"step": "Pt* → Pt(s)", "reaction_energy_eV": {"rev-vdW-DF2": -0.51, "r²SCAN+rVV10": -0.51, "optB88-vdW": -0.49, "RPBE": -0.42}}, {"step": "Pt(s) + Si* → PtSi(s)", "reaction_energy_eV": {"rev-vdW-DF2": -1.54, "r²SCAN+rVV10": -1.6, "optB88-vdW": -1.52, "RPBE": -1.53}}]}, {"dose": "Si2Cl6", "sum": "1/2 Si2Cl6(g) → 3 Cl* + Si*", "steps": [{"step": "Si2Cl6(g) → Si2Cl6*", "times": "1/2", "rev-vdW-DF2": [-0.51, 0.0, 4.7, 4.7, 4.4], "r²SCAN+rVV10": [-0.57, 0.0, 4.7, 4.7, 4.6], "optB88-vdW": [0.0, 4.7, 4.7, 4.6], "RPBE": [0.34, 0.34, -3.5, -2.6, -2.0]}, {"step": "Si2Cl6* → 2 SiCl3*", "times": "1/2", "note": "Its top is the highest of several saddles.", "rev-vdW-DF2": [-1.73, 0.45, 7.7, 8.5, 9.1], "r²SCAN+rVV10": [-2.02, 0.43, 8.0, 8.7, 9.3], "optB88-vdW": [-1.68, 0.51, 7.0, 8.0, 8.6], "RPBE": [-1.48, 0.94, 2.5, 4.2, 5.4], "bonds_at_the_saddle": "Si–Si 2.40 Å", "log10_prefactor": 12.5}, {"step": "SiCl3* → SiCl2* + Cl*", "rev-vdW-DF2": [-0.36, 0.37, 8.9, 9.5, 10.0], "r²SCAN+rVV10": [-0.33, 0.48, 7.6, 8.5, 9.1], "optB88-vdW": [-0.31, 0.41, 8.4, 9.1, 9.6], "RPBE": [-0.18, 0.7, 5.3, 6.6, 7.5], "bonds_at_the_saddle": "Si–Cl 2.69 Å", "log10_prefactor": 12.8}, {"step": "SiCl2* → SiCl* + Cl*", "rev-vdW-DF2": [-0.47, 0.37, 9.0, 9.7, 10.1], "r²SCAN+rVV10": [-0.6, 0.35, 9.1, 9.8, 10.2], "optB88-vdW": [-0.43, 0.42, 8.5, 9.2, 9.8], "RPBE": [-0.52, 0.47, 7.9, 8.7, 9.3], "bonds_at_the_saddle": "Si–Cl 3.04 Å", "log10_prefactor": 12.9}, {"step": "SiCl* → Cl* + Si*", "rev-vdW-DF2": [-0.25, 0.35, 8.9, 9.5, 10.0], "r²SCAN+rVV10": [-0.47, 0.43, 8.0, 8.8, 9.3], "optB88-vdW": [-0.22, 0.36, 8.8, 9.4, 9.9], "RPBE": [-0.34, 0.45, 7.8, 8.6, 9.2], "bonds_at_the_saddle": "Si–Cl 2.35 Å", "log10_prefactor": 12.6}]}, {"dose": "H2", "sum": "CH2CCHCHCHCHCC* + 3 H2(g) + 3 Cl* → CH2CHCCH(g) + 1/2 C2H4(g) + 3/2 C2H2(g) + 3 HCl(g)", "steps": [{"step": "CH2CCHCHCHCHCC* → CH2CCHCH* + CHCHCC*", "rev-vdW-DF2": [-0.12, 2.01, -8.5, -4.9, -2.4], "r²SCAN+rVV10": [-0.32, 2.06, -9.0, -5.3, -2.7], "optB88-vdW": [-0.15, 2.09, -9.4, -5.6, -2.9], "RPBE": [-0.18, 2.44, -13.1, -8.7, -5.6], "bonds_at_the_saddle": "C–C 2.08 Å", "log10_prefactor": 12.8}, {"step": "CH2CCHCH* → CH2CCHC* + H*", "rev-vdW-DF2": [1.14, 2.3, -10.0, -5.9, -3.1], "r²SCAN+rVV10": [1.11, 2.42, -11.3, -7.0, -4.0], "optB88-vdW": [1.2, 2.39, -11.0, -6.8, -3.8], "RPBE": [1.23, 2.48, -11.9, -7.5, -4.4], "bonds_at_the_saddle": "C–H 1.74 Å", "log10_prefactor": 14.3}, {"step": "CH2CCHC* → CH2C* + CHC*", "rev-vdW-DF2": [0.94, 1.81, -3.8, -0.5, 1.8], "r²SCAN+rVV10": [0.91, 1.85, -4.3, -0.9, 1.4], "optB88-vdW": [0.8, 1.68, -2.4, 0.6, 2.7], "RPBE": [0.66, 1.68, -2.4, 0.6, 2.7], "bonds_at_the_saddle": "C–C 2.40 Å", "log10_prefactor": 15.3}, {"step": "H2(g) → H2*", "times": "3", "rev-vdW-DF2": [-0.05, 0.0, 5.8, 5.7, 5.7], "r²SCAN+rVV10": [-0.05, 0.0, 5.8, 5.7, 5.7], "optB88-vdW": [-0.07, 0.0, 5.8, 5.7, 5.7], "RPBE": [0.01, 0.01, 5.8, 5.7, 5.7]}, {"step": "CH2C* → CHC* + H*", "times": "1/2", "rev-vdW-DF2": [-0.18, 0.81, 6.2, 7.4, 8.3], "r²SCAN+rVV10": [-0.32, 0.79, 6.5, 7.7, 8.5], "optB88-vdW": [-0.2, 0.86, 5.7, 7.1, 8.0], "RPBE": [-0.2, 0.88, 5.5, 6.9, 7.8], "bonds_at_the_saddle": "C–H 1.35 Å", "log10_prefactor": 14.6}, {"step": "H2* → 2 H*", "times": "3", "rev-vdW-DF2": [-1.23, 0.43, 6.1, 6.7, 7.1], "r²SCAN+rVV10": [-1.59, 0.31, 7.4, 7.8, 8.0], "optB88-vdW": [-1.2, 0.5, 5.3, 6.1, 6.6], "RPBE": [-1.2, 0.5, 5.4, 6.1, 6.6], "bonds_at_the_saddle": "H–H 0.98 Å", "log10_prefactor": 10.5}, {"step": "CHCHCC* + H* → CH2CHCC*", "rev-vdW-DF2": [0.29, 1.37, -1.0, 1.4, 3.1], "r²SCAN+rVV10": [0.39, 1.54, -2.8, -0.1, 1.9], "optB88-vdW": [0.32, 1.46, -1.9, 0.7, 2.5], "RPBE": [0.53, 1.49, -2.2, 0.4, 2.3], "bonds_at_the_saddle": "C–H 1.56 Å", "log10_prefactor": 13.5}, {"step": "CH2CHCC* + H* → CH2CHCCH*", "rev-vdW-DF2": [-0.69, 1.31, 0.3, 2.7, 4.3], "r²SCAN+rVV10": [-0.58, 1.53, -2.0, 0.8, 2.7], "optB88-vdW": [-0.68, 1.38, -0.4, 2.1, 3.8], "RPBE": [-0.86, 1.32, 0.2, 2.5, 4.2], "bonds_at_the_saddle": "C–H 1.61 Å", "log10_prefactor": 14.2}, {"step": "CH2CHCCH* → CH2CHCCH(g)", "rev-vdW-DF2": [2.86, 2.86, -11.1, -5.9, -2.3], "r²SCAN+rVV10": [3.32, 3.32, -16.0, -9.9, -5.7], "optB88-vdW": [2.84, 2.84, -10.8, -5.7, -2.1], "RPBE": [2.11, 2.11, -3.1, 0.7, 3.3], "log10_prefactor": 19.3}, {"step": "CH2C* + H* → CH2CH*", "times": "1/2", "rev-vdW-DF2": [-0.8, 1.28, 1.0, 3.3, 4.9], "r²SCAN+rVV10": [-0.73, 1.46, -0.8, 1.8, 3.6], "optB88-vdW": [-0.79, 1.31, 0.7, 3.0, 4.7], "RPBE": [-0.75, 1.31, 0.8, 3.1, 4.7], "bonds_at_the_saddle": "C–H 1.91 Å", "log10_prefactor": 14.6}, {"step": "CH2CH* + H* → C2H4*", "times": "1/2", "rev-vdW-DF2": [-0.42, 1.22, -1.0, 1.2, 2.8], "r²SCAN+rVV10": [-0.41, 1.34, -2.2, 0.2, 1.9], "optB88-vdW": [-0.36, 1.36, -2.4, 0.0, 1.8], "RPBE": [-0.38, 1.44, -3.3, -0.7, 1.2], "bonds_at_the_saddle": "C–H 1.82 Å", "log10_prefactor": 12.0}, {"step": "C2H4* → C2H4(g)", "times": "1/2", "rev-vdW-DF2": [1.8, 1.8, -1.3, 1.9, 4.1], "r²SCAN+rVV10": [2.14, 2.14, -4.9, -1.1, 1.6], "optB88-vdW": [1.76, 1.76, -0.9, 2.2, 4.4], "RPBE": [1.32, 1.32, 3.8, 6.1, 7.7], "log10_prefactor": 17.7}, {"step": "CHC* + H* → C2H2*", "times": "3/2", "rev-vdW-DF2": [-0.66, 1.56, -2.9, -0.1, 1.8], "r²SCAN+rVV10": [-0.61, 1.77, -5.2, -2.0, 0.2], "optB88-vdW": [-0.59, 1.62, -3.5, -0.7, 1.3], "RPBE": [-0.55, 1.6, -3.3, -0.5, 1.5], "bonds_at_the_saddle": "C–H 1.37 Å", "log10_prefactor": 13.5}, {"step": "C2H2* → C2H2(g)", "times": "3/2", "rev-vdW-DF2": [2.28, 2.28, -6.7, -2.6, 0.3], "r²SCAN+rVV10": [2.59, 2.59, -10.0, -5.3, -2.1], "optB88-vdW": [2.25, 2.25, -6.4, -2.3, 0.5], "RPBE": [1.87, 1.87, -2.3, 1.0, 3.3], "log10_prefactor": 17.5}, {"step": "Cl* + H* → HCl*", "times": "3", "rev-vdW-DF2": [1.94, 2.08, -8.4, -4.6, -2.0], "r²SCAN+rVV10": [2.29, 2.4, -11.8, -7.4, -4.4], "optB88-vdW": [1.94, 2.12, -8.8, -5.0, -2.3], "RPBE": [1.93, 2.08, -8.4, -4.6, -2.0], "bonds_at_the_saddle": "Cl–H 1.43 Å", "log10_prefactor": 13.7}, {"step": "HCl* → HCl(g)", "times": "3", "rev-vdW-DF2": [0.24, 0.24, 11.8, 12.1, 12.3], "r²SCAN+rVV10": [0.26, 0.26, 11.6, 11.9, 12.1], "optB88-vdW": [0.28, 0.28, 11.3, 11.7, 12.0], "RPBE": [-0.05, 0.0, 13.0, 13.1, 13.1], "log10_prefactor": 14.2}]}]}, "competing_reactions": {"fastest_steps_of_each_reactant_and_ligand": {"Pt(CH3)2(cod)*": [{"step": "Pt(CH3)2(cod)* → Pt(CH3)(cod)* + CH3*, with no saddle by assumption", "values": "as above"}, {"step": "Pt(CH3)2(cod)* → Pt(CH3)(cod)* + CH3*", "note": "Its top is the highest of several saddles.", "rev-vdW-DF2": [-1.43, 0.39, 8.5, 9.2, 9.7], "r²SCAN+rVV10": [-1.63, 0.42, 8.1, 8.9, 9.5], "optB88-vdW": [-1.37, 0.44, 8.0, 8.8, 9.4], "RPBE": [-1.61, 0.42, 8.2, 8.9, 9.5], "bonds_at_the_saddle": "Pt–C 2.29 Å", "log10_prefactor": 12.7}, {"step": "Pt(CH3)2(cod)* → Pt(CH3)2* + cod*", "note": "Its top is the highest of several saddles.", "rev-vdW-DF2": [-0.9, 3.6, 5.5, 6.8], "r²SCAN+rVV10": [-1.0, 1.13, 2.4, 4.5, 6.0], "optB88-vdW": [-0.87, 1.02, 3.4, 5.4, 6.7], "RPBE": [-1.72, 7.3, 8.5, 9.4], "bonds_at_the_saddle": "Pt–C 2.30 Å", "log10_prefactor": 14.4}, {"step": "Pt(CH3)2(cod)* → Pt(CH3)2(cod)(g)", "rev-vdW-DF2": [2.03, 2.03, -2.5, 1.2, 3.7], "r²SCAN+rVV10": [2.5, 2.5, -7.5, -3.0, 0.2], "optB88-vdW": [2.13, 2.13, -3.6, 0.3, 2.9], "RPBE": [0.22, 0.22, 13.0, 13.1, 13.1], "log10_prefactor": 19.0}], "Si2Cl6*": [{"step": "Si2Cl6* → Si2Cl6(g)", "rev-vdW-DF2": [0.51, 0.51, 12.1, 12.9, 13.1], "r²SCAN+rVV10": [0.57, 0.57, 11.5, 12.3, 12.9], "optB88-vdW": [10.4, 11.4, 12.1], "RPBE": [-0.34, 0.0, 13.0, 13.1, 13.1], "log10_prefactor": 17.3}, {"step": "Si2Cl6* → SiCl2SiCl3* + Cl*", "rev-vdW-DF2": [-1.53, 0.41, 8.0, 8.7, 9.3], "r²SCAN+rVV10": [-1.79, 0.38, 8.3, 9.0, 9.5], "optB88-vdW": [-1.5, 0.46, 7.5, 8.3, 8.9], "RPBE": [-1.31, 0.84, 3.4, 4.9, 6.0], "bonds_at_the_saddle": "Si–Cl 2.21 Å", "log10_prefactor": 12.3}, {"step": "Si2Cl6* → 2 SiCl3*", "values": "as above"}], "H2*": [{"step": "H2* → H2(g)", "values": "as above"}, {"step": "H2* → 2 H*", "values": "as above"}], "CH3*": [{"step": "CH3* → CH2* + H*", "rev-vdW-DF2": [0.87, 1.88, -6.5, -3.2, -0.9], "r²SCAN+rVV10": [0.83, 2.0, -7.8, -4.3, -1.8], "optB88-vdW": [0.9, 1.95, -7.2, -3.8, -1.4], "RPBE": [1.0, 2.07, -8.6, -4.9, -2.3], "bonds_at_the_saddle": "C–H 1.79 Å", "log10_prefactor": 13.3}, {"step": "CH3* → CH3(g)", "values": "as above"}], "cod*": [{"step": "cod* → cyclo[CH2CH2CHCHCH2CHCHCH]* + H*", "rev-vdW-DF2": [-0.43, 1.09, 2.1, 3.9, 5.1], "r²SCAN+rVV10": [-0.61, 1.1, 2.0, 3.8, 5.1], "optB88-vdW": [-0.38, 1.22, 0.8, 2.8, 4.2], "RPBE": [0.26, 1.78, -5.1, -2.1, 0.0], "bonds_at_the_saddle": "C–H 1.44 Å", "log10_prefactor": 13.5}, {"step": "cod* → cod(g)", "rev-vdW-DF2": [1.95, 1.95, -1.8, 1.7, 4.1], "r²SCAN+rVV10": [2.31, 2.31, -5.6, -1.4, 1.4], "optB88-vdW": [1.98, 1.98, -2.1, 1.5, 3.9], "RPBE": [1.0, 1.0, 8.3, 10.0, 11.2], "log10_prefactor": 18.8}]}, "the_precursor_alone": {"about": "One dose and purge of the precursor on the clean face at 400 °C, in rev-vdW-DF2's simulation.", "gases_given_off_less_taken_up_per_nm2": {"H2(g)": 9.1, "CH3(g)": 4.0, "Pt(CH3)2(cod)(g)": -2.8, "C2H4(g)": 0.79, "CH4(g)": 0.012}, "left_on_each_nm2": {"CH2CCHCHCHCHCC*": 2.8}, "one_of_its_routes": "PtSi(s) + Pt(CH3)2(cod)(g) → Pt2Si(s) + CH2CCHCHCHCHCC* + 3 H2(g) + 2 CH3(g)", "steps": [{"step": "Pt(CH3)2(cod)(g) → Pt(CH3)2(cod)*", "values": "as above"}, {"step": "Pt(CH3)2(cod)* → Pt(CH3)(cod)* + CH3*, with no saddle by assumption", "values": "as above"}, {"step": "Pt(CH3)(cod)* → Pt(cod)* + CH3*", "values": "as above"}, {"step": "Pt(cod)* → Pt(cyclo[CH2CH2CHCHCH2CHCHCH])* + H*", "values": "as above"}, {"step": "Pt(cyclo[CH2CH2CHCHCH2CHCHCH])* → Pt* + cyclo[CH2CH2CHCHCH2CHCHCH]*", "values": "as above"}, {"step": "cyclo[CH2CH2CHCHCH2CHCHCH]* → cyclo[CH2CHCHCHCH2CHCHCH]* + H*", "values": "as above"}, {"step": "cyclo[CH2CHCHCHCH2CHCHCH]* → cyclo[CH2CHCHCHCHCHCHCH]* + H*", "values": "as above"}, {"step": "cyclo[CH2CHCHCHCHCHCHCH]* → cyclo[CCH2CHCHCHCHCHCH]* + H*", "values": "as above"}, {"step": "cyclo[CCH2CHCHCHCHCHCH]* → cyclo[CCH2CCHCHCHCHCH]* + H*", "values": "as above"}, {"step": "cyclo[CCH2CCHCHCHCHCH]* → cyclo[CCCH2CCHCHCHCH]* + H*", "values": "as above"}, {"step": "cyclo[CCCH2CCHCHCHCH]* → CH2CCHCHCHCHCC*", "values": "as above"}, {"step": "CH3* → CH3(g)", "times": "2", "values": "as above"}, {"step": "2 H* → H2*", "times": "3", "values": "as above"}, {"step": "H2* → H2(g)", "times": "3", "values": "as above"}, {"step": "Pt* → Pt(s)", "values": "as above"}, {"step": "2 PtSi(s) → Pt2Si(s) + Si*", "reaction_energy_eV": {"rev-vdW-DF2": 0.81, "r²SCAN+rVV10": 0.72, "optB88-vdW": 0.77, "RPBE": 0.7}}, {"step": "Pt(s) + Si* → PtSi(s)", "values": "as above"}]}, "by_thermodynamics": {"about": "Each reactant's most favourable overall reaction by itself or with the film, whatever its rate, among the calculated solids and this network's gases, by rev-vdW-DF2's free energy at 300 °C.", "Pt(CH3)2(cod)": {"reaction": "PtSi(s) + Pt(CH3)2(cod)(g) → Pt2Si(s) + 11/2 C(s) + 9/2 CH4(g)", "electronic energy, and free energy at 200, 300 and 400 °C with each gas at 1 bar, in eV": {"rev-vdW-DF2": [-5.23, -7.67, -8.12, -8.56], "r²SCAN+rVV10": [-5.54, -7.97, -8.42, -8.86], "optB88-vdW": [-5.32, -7.75, -8.21, -8.64], "RPBE": [-5.04, -7.47, -7.92, -8.36]}, "agreement": "The functionals agree on the sign at 300 °C, where they differ by up to 0.50 eV, or 6% of its mean size."}, "Si2Cl6": {"reaction": "Si2Cl6(g) → 1/2 Si(s) + 3/2 SiCl4(g)", "electronic energy, and free energy at 200, 300 and 400 °C with each gas at 1 bar, in eV": {"rev-vdW-DF2": [-0.11, -0.37, -0.41, -0.46], "r²SCAN+rVV10": [-0.16, -0.42, -0.46, -0.51], "optB88-vdW": [-0.07, -0.33, -0.38, -0.42], "RPBE": [-0.11, -0.38, -0.42, -0.47]}, "agreement": "The functionals agree on the sign at 300 °C, where they differ by up to 0.08 eV, or 19% of its mean size."}, "H2": "none"}, "decomposition_in_the_gas": {"method": "Single points in Gaussian bases in our DFT code, on PBE0-D3(BJ) structures, for the single steps that a search with the learned potential OrbMol-v2 found likeliest. Saddles have transition-state theory's rates, and bonds that break without one a ceiling, from rejoining at every collision. The rates are for 10 Pa of the vapour in 100 Pa of N2, and are forward ones alone, so less is lost where the products rejoin. Surfaces, chains and routes of several steps aren't counted, and can be far faster. Against 5 measured rates of silanes' and aluminium alkyls' eliminations at high pressure, the rates were off by a mean factor of 18.1 in ωB97M-V, 19.8 in PBE0-D3(BJ) and 86.0 in r²SCAN-D4. As free-energy barriers, in ωB97M-V, 8 differences between them of over 0.2 eV (0.68 on average) were 29% off, and 100% had the right sign. So ωB97M-V missed our pass mark (tenfold, with differences under 50% off and 85% right in sign). No transition metal's rate was checked, nor the slowing at low pressure. These rates aren't in the simulation.", "Pt(CH3)2(cod)": {"fastest_at_400_°C": "Pt(CH3)2(cod) → Pt(CH3)2 + cod", "doubts": ["The total lacks Pt(CH3)2(cod) → Pt(cod) + C2H6, which has no rate but may be faster.", "A cyclic diene can pass its hydrogens to the metal and on to another ligand, or lose them as H2, in several steps, which the total lacks."], "log10 of a ceiling on the calculated channels' forward rate per second at 200, 300 and 400 °C": {"ωB97M-V": [-5.3, -0.9, 2.2], "PBE0-D3(BJ)": [-5.6, -1.1, 2.0], "r²SCAN-D4": [-6.0, -1.4, 1.7], "ωB97M(2)": [-8.2, -3.2, 0.2], "CCSD(T)": [-5.4, -0.9, 2.2]}}, "Si2Cl6": {"fastest_at_400_°C": "Si2Cl6 → SiCl4 + SiCl2", "log10 of the calculated channels' forward rate per second at 200, 300 and 400 °C": {"ωB97M-V": [-7.2, -3.5, -1.0], "PBE0-D3(BJ)": [-7.7, -3.9, -1.3], "r²SCAN-D4": [-7.7, -4.0, -1.3], "ωB97M(2)": [-8.3, -4.4, -1.7], "CCSD(T)": [-8.8, -4.8, -2.1]}}, "H2": {"fastest_at_400_°C": "H2 → 2 H", "log10 of a ceiling on the calculated channels' forward rate per second at 200, 300 and 400 °C": {"ωB97M-V": [-39.8, -31.6, -25.8], "PBE0-D3(BJ)": [-38.0, -30.1, -24.5], "r²SCAN-D4": [-39.4, -31.3, -25.6], "ωB97M(2)": [-39.8, -31.6, -25.8], "CCSD(T)": [-40.2, -31.9, -26.1]}}}}, "simulated_growth": {"about": "Simulated every 25 °C. Growth is the metal's atoms a nm² in the last cycle, and counts from 0.15. It's unlimited, as in chemical vapour deposition, if it's over 30 or if a dose of the precursor by itself still deposits over a quarter as much after 200 to 1,900 s of it, on the shared steps, which lack any traps or routes that this cycle's add. That deposit may then still be changing, by tenfold or more. What one reactant deposits otherwise is named at about that share, and etching is a net loss of the metal. Such rates assume an endless supply of gas. Self-limited growth needn't be saturated, since the cycle may clear the residues that stop a reactant by itself. A window is where growth is self-limited, the metal's share of the deposit is within 9 at.% of the film's, the precursor doesn't go on depositing with its residues, and no foreign solid is named. One is named only if it's favoured at the end of every dose (in unlimited growth, of the precursor's), among the elements and the incomplete set of compounds, nearly all binary, that were calculated. The face also has to hold over one atom a nm² of each of its foreign elements, even if only in whole ligands, so a solid may be favoured within a window too. Of several, the one that gains most for each of its atoms is named, though another may be more stable. All four functionals put every checked deposition from a halide, a carbonyl or RuO4 too far uphill, by about half of its enthalpy's mean size, so a lack of growth, or etching, may be false even where they agree.", "doubt": "At 600 to 650 °C in rev-vdW-DF2 the deposit's ratio of Si to Pt is over an eighth off 1, so some or all of it is another silicide or the metal, though it counts as PtSi. Any metal from the precursor by itself grows at this compound face's rates, though it would soon cover the face, so such growth may be false. The precursor's carbon has no sink in the model's main runs, so any that stays shuts the face, and limits the growth by assumption. A lack of deposition by the precursor alone, or a window's upper end, is therefore no sign that it's stable. In the other limit, if its carbon can also become graphite with no barrier, which may be too easy, the precursor alone first goes on depositing at 550 °C in rev-vdW-DF2. Only bare C atoms and chains become graphite, so any other fragments can jam the face, and delay that by over 100 K. ", "rev-vdW-DF2": {"outcomes": {"50 to 200 °C": "no growth of PtSi", "225 to 350 °C": "no growth of PtSi, with solid C favoured", "375 to 450 °C": "no growth of PtSi", "475 °C": "no growth of PtSi, with solid SiC favoured", "500 °C": "self-limited growth, with solid SiC favoured", "525 to 550 °C": "self-limited growth, with solid C favoured", "575 °C": "self-limited growth, off the film's composition", "600 to 650 °C": "self-limited growth"}, "°C": [100, 150, 200, 250, 300, 350, 400], "Pt in a cycle": [0, 0, 0, 0, 0, 0, 0], "Si in a cycle": [0, 0, 0, 0, 0, 0, 0], "Pt from the precursor alone, with no sink for its carbon": [0.0066, 0, 0, 0.012, 0, 0, 0], "Pt from the precursor alone, if its residues can form solids, and its carbon graphite, with no barrier": [0.0066, 0, 0, 0.012, 0, 0, 0], "still_changing_in_the_last_cycle": "100, 250 and 350 °C", "C left in broken ligands by its first dose": [8.1, 10, 11, 11, 11, 17, 22], "at_400_°C_where_the_cycles_give_no_growth": {"left_on_each_nm2": {"Si*": 4.2, "Cl*": 2.8, "CH2CCHCHCHCHCC*": 2.7, "CH2CCHCH*": 0.24}, "most_limiting_step": "CH2CCHCHCHCHCC* → CH2CCHCH* + CHCHCC*, in the dose and purge of Si2Cl6. Its barrier on the bare face is 2.01 eV. Made ten times faster both ways, it raises the growth a few cycles later from 0.00089 to 0.0036, the most of 23 tried that pile up no residue. Over the last 20 of 200 more cycles the mean growth is 0.0026 with that haste, and 0.00088 without."}}, "r²SCAN+rVV10": {"outcomes": {"50 to 325 °C": "no growth of PtSi", "350 to 425 °C": "no growth of PtSi, with solid C favoured", "450 to 475 °C": "no growth of PtSi", "500 °C": "no growth of PtSi, with solid SiC favoured", "525 to 600 °C": "self-limited growth, off the film's composition, with solid C favoured", "625 to 650 °C": "self-limited growth, off the film's composition"}, "°C": [100, 150, 200, 250, 300, 350, 400], "Pt in a cycle": [0.005, 0, 0.0087, 0, 0, 0, 0], "Si in a cycle": [0.005, 0, 0, 0, 0, 0, 0], "Pt from the precursor alone, with no sink for its carbon": [0, 0, 0.006, 0, 0, 0, 0], "Pt from the precursor alone, if its residues can form solids, and its carbon graphite, with no barrier": [0, 0, 0.006, 0, 0, 0, 0], "C left in broken ligands by its first dose": [0.85, 9.7, 11, 11, 17, 23, 23], "at_400_°C_where_the_cycles_give_no_growth": {"left_on_each_nm2": {"Cl*": 5.1, "CH2CCHCHCHCHCC*": 2.9, "H*": 1.9}, "most_limiting_step": "cyclo[CH2CH2CHCHCH2CHCHCH]* + H* → cod*, in the dose and purge of H2. Its barrier on the bare face is 1.72 eV. Made ten times faster both ways, it raises the growth a few cycles later from 0.0007 to 0.004, the most of 19 tried that pile up no residue. Over the last 20 of 200 more cycles the mean growth is 0.0056 with that haste, and 0.0007 without."}}, "optB88-vdW": {"outcomes": {"50 to 200 °C": "no growth of PtSi", "225 to 325 °C": "no growth of PtSi, with solid C favoured", "350 to 450 °C": "no growth of PtSi", "475 to 500 °C": "no growth of PtSi, with solid SiC favoured", "525 to 550 °C": "self-limited growth, with solid C favoured", "575 °C": "self-limited growth, off the film's composition, with solid C favoured", "600 to 650 °C": "self-limited growth, off the film's composition"}, "°C": [100, 150, 200, 250, 300, 350, 400], "Pt in a cycle": [0, 0, 0, 0, 0, 0, 0], "Si in a cycle": [0, 0, 0, 0, 0, 0.0067, 0], "Pt from the precursor alone, with no sink for its carbon": [0.012, 0, 0, 0.014, 0, 0, 0], "Pt from the precursor alone, if its residues can form solids, and its carbon graphite, with no barrier": [0.012, 0, 0, 0.014, 0, 0, 0], "still_changing_in_the_last_cycle": "75 °C", "C left in broken ligands by its first dose": [8.6, 10, 11, 11, 12, 19, 23], "at_400_°C_where_the_cycles_give_no_growth": {"left_on_each_nm2": {"Cl*": 4.4, "CH2CCHCHCHCHCC*": 2.9, "Si*": 1.1, "H*": 0.12}}}, "RPBE": {"outcomes": {"50 to 225 °C": "no growth of PtSi", "250 to 300 °C": "no growth of PtSi, with solid C favoured", "325 °C": "no growth of PtSi", "350 to 425 °C": "no growth of PtSi, with solid C favoured", "450 to 550 °C": "no growth of PtSi", "575 °C": "self-limited growth, off the film's composition", "600 to 650 °C": "unlimited growth, off the film's composition, with solid C favoured"}, "°C": [100, 150, 200, 250, 300, 350, 400], "Pt in a cycle": [0, 0, 0, 0, 0.0055, 0, 0], "Si in a cycle": [0, 0, 0, 0, 0, 0, 0], "Pt from the precursor alone, with no sink for its carbon": [0, 0, 0.0071, 0, 0.008, 0, 0], "Pt from the precursor alone, if its residues can form solids, and its carbon graphite, with no barrier": [0, 0, 0.0071, 0, 0.008, 0, 0], "still_changing_in_the_last_cycle": "525 °C", "C left in broken ligands by its first dose": [0, 0, 0.035, 0.86, 4.3, 4.2, 4.2], "at_400_°C_where_the_cycles_give_no_growth": {"left_on_each_nm2": {"CH2CCHCHCHCHCC*": 2.5, "H*": 0.1}, "most_limiting_step": "Pt(CH3)2(cod)* → Pt(CH3)2* + cod*, in the dose and purge of Pt(CH3)2(cod). Its barrier on the bare face is 0.67 eV. Made ten times faster both ways, it raises the growth a few cycles later from 4.3e-05 to 0.00039, the most of 15 tried that pile up no residue. Over the last 20 of 200 more cycles the mean growth is 0.00039 with that haste, and 4.6e-05 without."}}, "rev-vdW-DF2, if every adsorbate crowds every other": {"50 to 350 °C": "no growth of PtSi", "375 to 600 °C": "no growth of PtSi, with solid C favoured", "625 °C": "self-limited growth, off the film's composition, with solid C favoured", "650 °C": "self-limited growth, off the film's composition"}, "rev-vdW-DF2, if a metal atom can join or leave the film with one halogen, as at a kink": {"50 to 200 °C": "no growth of PtSi", "225 to 350 °C": "no growth of PtSi, with solid C favoured", "375 to 450 °C": "no growth of PtSi", "475 °C": "no growth of PtSi, with solid SiC favoured", "500 °C": "self-limited growth, with solid SiC favoured", "525 to 550 °C": "self-limited growth, with solid C favoured", "575 °C": "self-limited growth, off the film's composition", "600 to 650 °C": "self-limited growth"}}, "one_simulated_cycle": {"about": "Cycle 70 of rev-vdW-DF2's simulation at 500 °C, on each nm². Only the largest amounts are given.", "doses": [{"dose": "Pt(CH3)2(cod)", "gases_given_off_less_taken_up": {"H2(g)": 3.4, "CH3(g)": 1.4, "Pt(CH3)2(cod)(g)": -1.0, "C2H4(g)": 0.32, "C2H2(g)": 0.063, "HCl(g)": 0.011}, "left_after_its_purge": {"CH2CCHCHCHCHCC*": 1.6, "CH2CCHCH*": 1.2, "Cl*": 0.81, "CHCHCC*": 0.51, "Si*": 0.43}, "change_in_solids": {"PtSi(s)": 0.81, "Pt6Si5(s)": 0.033}}, {"dose": "Si2Cl6", "gases_given_off_less_taken_up": {"Si2Cl6(g)": -0.78, "SiCl2(g)": 0.57, "H2(g)": 0.13, "C2H2(g)": 0.13, "HCl(g)": 0.059}, "left_after_its_purge": {"Cl*": 4.3, "CH2CCHCHCHCHCC*": 1.6, "Si*": 1.4, "CH2CCHCH*": 0.96, "CHCHCC*": 0.65}, "change_in_solids": {"PtSi(s)": 0.2, "Pt6Si5(s)": -0.033}}, {"dose": "H2", "gases_given_off_less_taken_up": {"HCl(g)": 3.5, "H2(g)": -3.0, "CH2CHCCH(g)": 1.5, "C2H2(g)": 0.77, "C2H4(g)": 0.039}, "left_after_its_purge": {"Si*": 1.4, "CH2CCHCH*": 1.4, "Cl*": 0.82, "CHCHCC*": 0.6, "CH2CCHCHCHCHCC*": 0.54}, "change_in_solids": {"PtSi(s)": -0.041}}]}, "simulated_window_up_to_400_°C": {"rev-vdW-DF2": "none", "r²SCAN+rVV10": "none", "optB88-vdW": "none", "RPBE": "none", "agreement": "No functional has one.", "rev-vdW-DF2, if every adsorbate crowds every other": "none", "rev-vdW-DF2, if a metal atom can join or leave the film with one halogen, as at a kink": "none"}}